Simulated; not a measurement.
{"formula": "C14H11N3O4", "space_group": "P2_1", "property": "band gap", "method": {"name": "HSE06, without phonons or spin–orbit coupling, but for the values that name the coupling", "program": "dft", "known_error": ""}, "notes": ["Coordinates of k are in the reciprocal axes of the conventional cell."], "structure": {"cell": {"a": 4.883, "b": 10.629, "c": 11.653, "beta": 88.92}, "sites": [["C", "2a", 0.0267, 0, 0.4186], ["C", "2a", 0.0258, 0.7704, 0.302], ["C", "2a", 0.0574, 0.1893, 0.1436], ["C", "2a", 0.093, 0.3404, 0.2912], ["C", "2a", 0.094, 0.5872, 1.0061], ["C", "2a", 0.1562, 0.3646, 0.7287], ["C", "2a", 0.1559, 0.4786, 0.6693], ["C", "2a", 0.1898, 0.2304, 0.2411], ["C", "2a", 0.128, 0.9072, 0.7544], ["C", "2a", 0.163, 0.7562, 0.9026], ["C", "2a", 0.2041, 0.7933, 0.3909], ["C", "2a", 0.2104, 0.9072, 0.4495], ["C", "2a", 0.2595, 0.8667, 0.8523], ["C", "2a", 0.3503, 0.3441, 0.8262], ["H", "2a", 0.0335, 0.0902, 0.4615], ["H", "2a", 0.0282, 0.6816, 0.257], ["H", "2a", 0.1124, 0.5169, 0.0721], ["H", "2a", 0.1913, 0.3757, 0.3672], ["H", "2a", 0.2386, 0.0148, 0.089], ["H", "2a", 0.1999, 0.9922, 0.7122], ["H", "2a", 0.2989, 0.5509, 0.6943], ["H", "2a", 0.3585, 0.1787, 0.2769], ["H", "2a", 0.3566, 0.9227, 0.5166], ["H", "2a", 0.4191, 0.7127, 0.0527], ["H", "2a", 0.4299, 0.9179, 0.8876], ["O", "2a", 0.3539, 0.2345, 0.8685], ["O", "2a", 0.4005, 0.5971, 0.3678], ["O", "2a", 0.4638, 0.213, 0.4915], ["O", "2a", 0.4901, 0.4361, 0.8583], ["N", "2a", 0.0928, 0.0838, 0.0757], ["N", "2a", 0.2502, 0.6886, 0.9963], ["N", "2a", 0.3936, 0.6946, 0.4243]], "relaxed_in": "r²SCAN+rVV10", "starting_structure": "a measured one from the Crystallography Open Database"}, "values": {"band_gap_eV": 3.03, "gap_type": "indirect", "valence_top_at": "zone-boundary point k = (0.5, 0, 0)", "conduction_bottom_at": "zone-boundary point k = (0, 0, 0.5)", "least_direct_gap_eV": 3.2, "least_direct_gap_at": "zone-boundary point k = (0.5, 0, 0)", "band_gap_with_spin_orbit_eV": 3.03}, "ground_state": {"method": "r²SCAN+rVV10", "program": "dft", "energy_above_hull_meV_per_atom": 298, "band_gap_eV": 2.24, "magnetic_order": "none"}, "notes_on_the_results": {"notes": ["Spin–orbit coupling doesn't change the gap in r²SCAN on this structure, and so is taken not to change HSE06's.", "The remaining notes are on the crystal's structure and ground state.", "Its volume ends 8% smaller and its cell's c ends 7% shorter than in the measured structure from which it began. The calculation leaves out thermal and zero-point expansion."]}, "run_times": {"this_property": ["HSE06 single point with band energies (64 atoms, 20 k-points, bands at 8 k-points): 68 s on 32 vCPUs (Intel Xeon).", "r²SCAN single point, 2 runs (64 atoms): 16 s (16 k-points) and 22 s (72 k-points) on 16 vCPUs.", "r²SCAN single point with band energies, 2 runs (64 atoms, 16 k-points): 16 s (bands at 23 k-points) and 28 s (bands at 67 k-points) on 16 vCPUs (AMD EPYC).", "r²SCAN+SOC single point with band energies (64 atoms, 16 k-points, with a search for the band edges over many further k-points): 2.3 min on 16 vCPUs (AMD EPYC).", "Together these used 95 vCPU-minutes.", "Of these, the runs added for a study of the band edges with spin–orbit coupling (methods run: r²SCAN, r²SCAN+SOC) used 59 vCPU-minutes.", "A calculation may also rest on runs that weren't added for it."]}}